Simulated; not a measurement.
{"formula": "NaCu2NbS4", "space_group": "Ama2", "property": "Seebeck coefficient against doping and temperature", "of": {"carriers": "electrons"}, "method": {"name": "Boltzmann equation at a constant relaxation time, on r²SCAN's bands with spin–orbit coupling", "program": "The DFT code and BoltzTraP2 26.3.1", "known_error": "In our only tests with gaps over 1 eV in r²SCAN, on three oxides and TiCoSb, whose gaps reach 2.2 eV, it fell short of all 14 measured coefficients, typically by a third. Our checks add no k-points between the lines that a note describes, so a value can occasionally be off by several times what they show, above all where many bands cross near an edge, as in a supercell."}, "notes": ["Each mass is that of one parabolic band with as many electrons and the same conductivity or Seebeck coefficient.", "While one sign of carrier conducts, the coefficient depends on how the relaxation time changes with energy, and not on its length. The second set of values has scattering in proportion to the density of states, which in doped crystals missed measurements by more, nearly always falling short, and sometimes had the wrong sign.", "The highest power factor is sought among the dopings of 10¹⁷ to 10²¹ per cm³ that give the coefficient the carriers' own sign, and leave the Fermi level within 0.5 eV of the gap.", "Doping only moves the Fermi level in the static crystal's bands, which is crude at 10²¹ per cm³. Phonon drag and polarons are left out, and whether the crystal can be so doped or so heated isn't calculated.", "The remaining notes are on the crystal's structure and ground state.", "r²SCAN puts Cu's and Ag's filled d levels too high, so such a compound's gap is typically 0.6 to 1.1 eV too narrow, and can close."], "caution": "Some of these results are doubtful; see the notes after them.", "values": {"net_doping_per_cm3": [1e+18, 1e+19, 1e+20, 1e+21], "seebeck_coefficient_microvolt_per_K": {"300 K": [-627, -429, -236, -95], "600 K": [-719, -520, -324, -139], "900 K": [-759, -561, -363, -168]}, "seebeck_coefficient_with_scattering_by_density_of_states_microvolt_per_K": {"300 K": [-585, -386, -187, -27], "600 K": [-656, -458, -260, -79], "900 K": [-705, -507, -309, -118]}, "seebeck_coefficient_by_axis_microvolt_per_K": {"a": {"300 K": [-619, -421, -226, -80], "600 K": [-704, -506, -309, -125], "900 K": [-746, -548, -350, -155]}, "b": {"300 K": [-710, -514, -332, null], "600 K": [-791, -592, -393, -187], "900 K": [-808, -610, -411, -207]}, "c": {"300 K": [-641, -443, -252, -114], "600 K": [-738, -540, -343, -154], "900 K": [-774, -576, -378, -180]}}, "conductivity_over_relaxation_time_1e18_per_ohm_m_s": {"300 K": [0.014, 0.14, 1.4, 12], "600 K": [0.011, 0.11, 1.1, 9.5], "900 K": [0.0085, 0.085, 0.83, 7.3]}, "conductivity_over_relaxation_time_by_axis_1e18_per_ohm_m_s": {"a": {"300 K": [0.029, 0.29, 2.8, 21], "600 K": [0.021, 0.21, 2.0, 16], "900 K": [0.015, 0.14, 1.4, 12]}, "b": {"300 K": [0.00058, 0.0058, 0.061, null], "600 K": [0.00091, 0.0091, 0.093, 1.1], "900 K": [0.0009, 0.009, 0.09, 0.9]}, "c": {"300 K": [0.014, 0.14, 1.4, 14], "600 K": [0.012, 0.12, 1.2, 11], "900 K": [0.01, 0.1, 1.0, 9.1]}}, "undoped_seebeck_coefficient_microvolt_per_K": {"900 K": 56}, "undoped_seebeck_coefficient_with_scattering_by_density_of_states_microvolt_per_K": {"900 K": -162}, "undoped_seebeck_coefficient_by_axis_microvolt_per_K": {"a": {"900 K": 141}, "b": {"900 K": null}, "c": {"900 K": -76}}, "undoped_conductivity_over_relaxation_time_1e18_per_ohm_m_s": {"900 K": 8.4e-05}, "undoped_conductivity_over_relaxation_time_by_axis_1e18_per_ohm_m_s": {"a": {"900 K": 0.00016}, "b": {"900 K": 8e-06}, "c": {"900 K": 8.9e-05}}, "undoped_carriers_of_each_sign_per_cm3": {"900 K": 4800000000000000.0}, "fermi_level_above_the_conduction_band_bottom_eV": {"300 K": [-0.13, -0.07, 0.0, 0.1], "600 K": [-0.32, -0.2, -0.08, 0.07], "900 K": [-0.53, -0.35, -0.17, 0.02]}, "conductivity_mass_in_electron_masses": {"300 K": [1.9, 1.9, 2.0, 2.4], "600 K": [2.5, 2.5, 2.5, 3.0], "900 K": [3.3, 3.3, 3.4, 3.9]}, "seebeck_mass_in_electron_masses": {"300 K": [2.8, 2.8, 2.8, 3.4], "600 K": [2.9, 2.9, 2.9, 2.7], "900 K": [2.6, 2.6, 2.6, 2.4]}, "highest_power_factor_over_relaxation_time_1e10_W_per_m_K2_s": {"300 K": 11, "600 K": 19, "900 K": 21}, "doping_at_that_power_factor_per_cm3": {"300 K": 8e+20, "600 K": 6e+20, "900 K": 8e+20}, "seebeck_coefficient_at_that_power_factor_microvolt_per_K": {"300 K": -106, "600 K": -174, "900 K": -190}, "gap_of_these_bands_eV": 1.91}, "structure": {"cell": {"a": 7.528, "b": 18.346, "c": 5.541}, "sites": [["Na", "4b", 0.25, 0.1707, 0], ["Cu", "4a", 0, 0, 0.0819], ["Cu", "4b", 0.25, 0.3971, 0.0678], ["Nb", "4b", 0.25, 0.3895, 0.5658], ["S", "4b", 0.25, 0.2934, 0.3071], ["S", "4b", 0.25, 0.4958, 0.3329], ["S", "8c", 0.0046, 0.3961, 0.8148]], "relaxed_in": "r²SCAN", "starting_structure": "a measured one from the Crystallography Open Database"}, "ground_state": {"method": "r²SCAN", "program": "dft", "energy_above_hull_meV_per_atom": 24, "magnetic_order": "none"}, "notes_on_the_results": {"notes": ["The bands have a gap of 1.91 eV, against a gap of 1.92 eV without spin–orbit coupling.", "Within 0.3 eV of their bottom, the conduction bands have minima at the zone-boundary point k = (0, 0.5, 0.5) (one valley), at the zone-boundary point k = (0.5, 1, 0) (one valley, shared by 2 bands, 0.07 eV higher), at Γ (one valley, in one spin–orbit branch, 0.24 eV higher) and at Γ (one valley, 0.29 eV higher). Here k is in the reciprocal axes of the conventional cell. Valleys with a barrier of under 15 meV between them count as one. Where the coupling parts the spins, a valley that is named for a point may lie beside it. Where two bands cross, the interpolation can make the crossing look like a valley.", "The sums count the calculated bands' states within 1.2 eV of the band edges, with BoltzTraP2's limit on the Fermi function's argument (fd._FD_XMAX) set to 60. For the second set, our script finds the mean squared velocity at each energy in bins of 0.005 meV, on up to eight randomly shifted k-meshes.", "BoltzTraP2 interpolated the bands from 204 k-points that symmetry leaves distinct, and misses further points near the edges by about 1 meV. The crystal's lattice planes lie up to 9.2 Å apart, so each k-point near a band edge was put on a line of 12 across the zone, at right angles to those planes. As a check, the sums were repeated with lines of half as many, and with a Fourier series that is smoother from one line to the next, each time with other random shifts. That changes the given tables of Seebeck coefficients and conductivities by 4% or less, with a coefficient's size taken as at least 86 μV/K and at most 500. Any that it changes by over 5%, or doesn't give, is null, as is an axis's coefficient wherever its conductivity is. So is any mass or power factor that rests on one, or itself changes by over 10%, or whose best doping isn't settled.", "The undoped values hang on the gap, and the coefficient above all on the assumption that electrons and holes have the same relaxation time. At 900 K the two sets disagree even in its sign, so the bands alone don't settle it. At 900 K they hold only for a perfect crystal, since a real one's defects can outnumber so few carriers. At 300 and 600 K so few carriers cross the gap that they aren't given.", "The values without an axis are for grains of all orientations side by side. It can conduct under 5% as well along b as it does at best, so the coefficient there is of little use.", "The remaining notes are on the crystal's structure and ground state.", "The crystal's relaxation moved far from the starting structure."]}, "run_times": {"this_property": ["r²SCAN+SOC single point with band energies, 2 runs (16 atoms, 24 k-points): 44 s (bands at 30 k-points) and 4.5 min (bands at 94 k-points) on 16 vCPUs (Intel Xeon).", "r²SCAN+SOC single point with band energies (16 atoms, 24 k-points, bands at 122 k-points): 2.2 min on 16 vCPUs (Intel Xeon).", "BoltzTraP2, band interpolation and Boltzmann transport, 3 runs (16 atoms, 36 bands): from 25 s to 31 s (both of those: 204 irreducible k-points) on 4 vCPUs (AMD EPYC), summing to 81 s.", "BoltzTraP2, band interpolation and search for valleys (16 atoms, 36 bands, 88 irreducible k-points): 3 s on 4 vCPUs (AMD EPYC).", "Together these used 2.1 vCPU-hours."]}}